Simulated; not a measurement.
{"material": "amorphous Al₆₀Zn₂₇P₁₃ oxide", "family": "silicate glasses and oxynitrides", "design": {"base": "Al", "second": "Zn", "second_percent": 27, "third": "P", "third_percent": 13, "fourth": null, "fourth_percent": 0, "nitrogen": 0}, "nominal_atomic_percent": {"Al": 24.05, "O": 59.92, "P": 5.21, "Zn": 10.82}, "method": "One cell of this glass, which learned potentials quenched from the melt and DFT then relaxed. One cell's values scatter about the glass's. Springs kept the hot anions from pairing. So fast a quench leaves more disorder than a real glass has, and the composition may really crystallise or unmix. VASP then calculated the cells in r²SCAN+rVV10 at one k-point, without spin. A cell counts as relaxed if no force is over 0.15 eV/Å. A learned potential proposes how the ions follow a strain or a field, and directions in which it slides are pinned. That can leave one cell's modulus a fifth too high. The moduli are Voigt's averages, an upper bound. Neighbours are counted within 1.32 times the cation's usual distance to its three nearest anions, and their means are over the cations. The mean bond length averages each kind of bond's median. The formation energy is from the elements' crystals and molecules, whose runs had their own cutoff and k-meshes, with no correction. The electrons' responses are plain r²SCAN's. The spectrum is of independent electrons on a finer mesh, with the empty bands raised by HSE06's shift. Tauc's line is fitted where α is 30,000 to 200,000 per cm, and no gap is given where it ends well below the cells' lowest transitions. The index is at 633 nm, from ε∞ in a finite field, with that spectrum's dispersion.", "check_against_measurements": {"summary": "Against measurements on dense films and bulk glasses of oxides and oxynitrides, this method's mean error, and its root-mean-square error in a change, were: density 1% low and 5% (45 cases); Young's modulus 18% low and 21% (29 cases); index 1% high and 3% (34 cases); dielectric constant κ 3% low and 37% (76 cases); Tauc gap 13% low and 23% (31 cases, and 1 with no value). Over amorphous materials of all sorts, they were 1% high and 2% for 50 bond lengths, and 1% high and 13% for 53 coordination numbers. No formation energy or thermal conductivity was compared.", "properties": {"density": {"bar": "met", "least_change_taken_as_resolved": "12%"}, "Young's modulus": {"bar": "missed, with an error in a change of 21% (23% among films), against a bar of 11% and 64% for predicting no change", "least_change_taken_as_resolved": "26%"}, "refractive index": {"bar": "missed, with an error in a change of 4.1% among films, against a bar of 3.5% and 19% for predicting no change", "least_change_taken_as_resolved": "7%"}, "dielectric constant κ": {"bar": "missed, with an error in a change of 37% (45% among films), against a bar of 15% and 90% for predicting no change", "least_change_taken_as_resolved": "45%"}, "Tauc gap": {"bar": "missed, with an error in a change of 23%, against a bar of 9% and 39% for predicting no change", "least_change_taken_as_resolved": "26%"}, "mean bond length": {"bar": "missed, with an error in a change of 2.7% among films, against a bar of 2% and 22% for predicting no change", "least_change_taken_as_resolved": "4%"}, "mean coordination number": {"bar": "missed, with an error in a change of 13% (15% among films), against a bar of 10% and 69% for predicting no change", "least_change_taken_as_resolved": "17%"}}}, "atoms_in_the_cell": {"Al": 23, "O": 58, "P": 5, "Zn": 11}, "density_g_per_cm3": 3.508, "youngs_modulus_gpa": 121.452, "mean_coordination": 4.256, "mean_bond_length_angstrom": 1.813, "formation_energy_ev_per_atom": -2.726, "static_dielectric_constant": 7.431, "refractive_index": 1.682, "tauc_gap_ev": 4.315, "bulk_modulus_gpa": 98.731, "shear_modulus_gpa": 46.893, "electronic_dielectric_constant": 2.782, "hse06_gap_between_levels_at_gamma_ev": 4.634, "failures": [], "structure_from_the_learned_potential": {"cubic_cell_side_angstrom": 10.456, "positions_angstrom": {"Al": [[1.509, 2.616, 0.831], [0.013, 5.547, 7.985], [4.915, 9.429, 0.993], [0.902, 7.822, 6.151], [3.71, 0.994, 10.214], [3.811, 9.115, 3.579], [7.925, 3.693, 3.516], [4.798, 4.668, 2.943], [8.53, 0.568, 7.845], [8.915, 6.385, 2.513], [9.683, 8.451, 8.721], [5.178, 3.184, 5.191], [5.988, 6.241, 5.739], [7.102, 1.212, 5.202], [1.883, 6.61, 3.241], [0.424, 2.621, 3.916], [10.197, 5.601, 4.992], [9.481, 1.319, 1.822], [6.645, 4.46, 0.854], [4.096, 3.22, 7.901], [3.323, 1.897, 2.707], [6.917, 8.721, 3.649], [6.987, 1.173, 0.036]], "O": [[9.204, 9.524, 7.351], [0.23, 7.279, 7.798], [3.676, 3.561, 6.233], [8.133, 0.441, 1.143], [0.101, 10.393, 2.027], [8.777, 5.219, 3.86], [6.54, 3.871, 2.526], [5.35, 8.863, 2.668], [10.188, 2.533, 0.771], [5.399, 5.011, 4.671], [5.392, 0.593, 0.445], [2.524, 8.178, 2.813], [1.667, 4.261, 0.191], [3.253, 9.809, 0.391], [7.321, 10.278, 4.252], [5.466, 1.487, 5.752], [7.931, 7.759, 8.47], [7.248, 2.907, 0.153], [3.309, 2.23, 0.956], [4.0, 1.591, 8.551], [9.807, 5.337, 9.583], [4.312, 2.998, 3.596], [5.806, 3.521, 7.69], [8.161, 3.708, 8.263], [9.835, 1.466, 8.715], [8.073, 5.56, 1.179], [6.542, 5.227, 9.447], [7.149, 3.041, 4.938], [3.365, 0.208, 2.976], [3.773, 4.347, 9.218], [7.055, 5.508, 6.96], [5.53, 8.189, 10.37], [1.401, 0.707, 7.481], [0.596, 1.513, 5.265], [1.644, 4.88, 8.198], [0.751, 4.198, 4.462], [2.547, 8.119, 7.024], [0.467, 9.728, 9.322], [6.807, 7.635, 5.086], [9.645, 7.901, 0.015], [9.839, 4.81, 6.552], [4.813, 9.165, 7.495], [1.578, 2.334, 2.648], [4.66, 6.763, 6.81], [7.187, 0.335, 8.922], [9.216, 2.42, 3.251], [4.17, 8.55, 5.165], [9.763, 7.306, 5.363], [1.529, 6.497, 5.028], [0.294, 6.447, 2.347], [2.904, 0.566, 5.622], [2.56, 6.423, 10.042], [1.659, 1.415, 9.809], [0.881, 9.518, 5.557], [3.148, 5.394, 3.218], [8.177, 7.979, 2.636], [5.072, 5.26, 1.254], [8.344, 1.445, 6.406]], "P": [[0.691, 0.685, 8.875], [1.443, 0.418, 5.898], [6.87, 4.517, 8.118], [2.418, 4.973, 9.518], [4.0, 8.137, 6.638]], "Zn": [[4.356, 0.54, 6.934], [0.477, 6.439, 0.399], [6.403, 8.917, 8.792], [8.308, 8.107, 6.294], [9.153, 9.161, 1.414], [2.599, 4.644, 5.044], [9.101, 3.546, 10.054], [1.85, 9.771, 1.753], [4.494, 6.642, 0.139], [8.76, 3.275, 6.42], [8.132, 6.561, 9.963]]}}, "structure_relaxed_by_dft": {"cubic_cell_side_angstrom": 10.467, "positions_angstrom": {"Al": [[1.513, 2.611, 0.837], [0.007, 5.555, 7.997], [4.922, 9.428, 0.984], [0.908, 7.831, 6.16], [3.71, 0.988, 10.224], [3.818, 9.116, 3.573], [7.94, 3.699, 3.52], [4.801, 4.667, 2.943], [8.53, 0.574, 7.853], [8.927, 6.392, 2.516], [9.7, 8.466, 8.728], [5.186, 3.188, 5.192], [5.992, 6.244, 5.74], [7.117, 1.219, 5.201], [1.889, 6.611, 3.242], [0.43, 2.63, 3.92], [10.21, 5.608, 4.998], [9.49, 1.322, 1.827], [6.655, 4.466, 0.858], [4.106, 3.228, 7.912], [3.325, 1.891, 2.714], [6.923, 8.728, 3.652], [6.99, 1.178, 0.037]], "O": [[9.204, 9.538, 7.366], [0.229, 7.289, 7.804], [3.694, 3.575, 6.241], [8.141, 0.448, 1.141], [0.101, 10.405, 2.021], [8.797, 5.223, 3.86], [6.552, 3.874, 2.532], [5.36, 8.87, 2.663], [10.202, 2.539, 0.784], [5.407, 5.012, 4.67], [5.396, 0.583, 0.436], [2.536, 8.175, 2.802], [1.684, 4.244, 0.184], [3.257, 9.816, 0.391], [7.319, 10.292, 4.249], [5.48, 1.493, 5.758], [7.943, 7.762, 8.472], [7.251, 2.913, 0.15], [3.314, 2.216, 0.962], [3.995, 1.6, 8.566], [9.824, 5.353, 9.602], [4.322, 2.995, 3.595], [5.817, 3.516, 7.726], [8.174, 3.73, 8.27], [9.831, 1.459, 8.745], [8.077, 5.571, 1.185], [6.551, 5.238, 9.464], [7.16, 3.051, 4.945], [3.366, 0.204, 2.992], [3.779, 4.377, 9.215], [7.039, 5.507, 6.973], [5.538, 8.188, 10.374], [1.373, 0.749, 7.485], [0.614, 1.507, 5.248], [1.634, 4.883, 8.212], [0.753, 4.206, 4.473], [2.554, 8.126, 7.031], [0.481, 9.734, 9.307], [6.818, 7.637, 5.086], [9.65, 7.927, 0.009], [9.848, 4.822, 6.559], [4.821, 9.17, 7.488], [1.584, 2.338, 2.655], [4.663, 6.774, 6.802], [7.188, 0.339, 8.931], [9.23, 2.427, 3.258], [4.162, 8.556, 5.163], [9.778, 7.312, 5.37], [1.535, 6.508, 5.031], [0.295, 6.457, 2.345], [2.905, 0.554, 5.648], [2.546, 6.421, 10.062], [1.65, 1.412, 9.825], [0.868, 9.535, 5.602], [3.15, 5.392, 3.223], [8.181, 7.984, 2.64], [5.075, 5.259, 1.257], [8.36, 1.447, 6.409]], "P": [[0.686, 0.689, 8.884], [1.442, 0.423, 5.914], [6.874, 4.523, 8.136], [2.415, 4.973, 9.527], [4.002, 8.145, 6.635]], "Zn": [[4.368, 0.546, 6.949], [0.494, 6.478, 0.393], [6.409, 8.919, 8.793], [8.318, 8.096, 6.312], [9.154, 9.174, 1.423], [2.607, 4.647, 5.051], [9.122, 3.551, 10.068], [1.849, 9.774, 1.758], [4.508, 6.63, 0.121], [8.753, 3.292, 6.422], [8.141, 6.577, 9.983]]}}, "run_times": ["melt and quench on the learned potential PET-MAD-S 1.6 (with VASP's single points, to correct its pressure), 6 runs (97 to 102 atoms): 3,187 to 6,411 s each on 4 vCPUs (AMD EPYC, Intel Xeon).", "r²SCAN+rVV10 relaxation in VASP, 6 runs (97 to 102 atoms): 453 to 850 s each on 16 vCPUs (AMD EPYC, Intel Xeon).", "r²SCAN response to a field in VASP, 4 runs (97 to 102 atoms): 1,052 to 1,454 s each on 16 vCPUs (AMD EPYC, Intel Xeon).", "r²SCAN+rVV10 force constants in VASP, 4 runs (97 to 102 atoms): 920 to 1,899 s each on 16 vCPUs (AMD EPYC, Intel Xeon).", "r²SCAN+rVV10 elastic constants in VASP, 6 runs (97 to 102 atoms): 1,375 to 2,413 s each on 16 vCPUs (AMD EPYC, Intel Xeon).", "HSE06 levels in VASP, 4 runs (97 to 102 atoms): 132 to 247 s each on 16 vCPUs (AMD EPYC, Intel Xeon).", "r²SCAN optical spectrum in VASP, 4 runs (97 to 102 atoms): 401 to 869 s each on 16 vCPUs (AMD EPYC, Intel Xeon)."]}